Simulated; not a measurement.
{"formula": "Ag8SnSe6", "space_group": "Pmn2_1", "property": "spin–orbit splittings at the band edges", "method": {"name": "r²SCAN with spin–orbit coupling", "program": "dft", "known_error": "In our tests on 11 semiconductors with no atom heavier than tellurium, r²SCAN's split-off energies were typically 5% under the measured ones (in Carrier and Wei, arXiv:cond-mat/0403409), while its gaps are usually too narrow, and its spin splittings have had only one test against measurement (Sakano et al., arXiv:1205.3005)."}, "notes": ["The bands, and so the gap, were made self-consistent with spin–orbit coupling, with no atom moved.", "Coordinates of k are in the reciprocal axes of the conventional cell.", "The remaining notes are on the crystal's structure and ground state.", "A crystal with this formula and space group has been made, but this one began from another, predicted structure, and needn't have the same arrangement of atoms.", "r²SCAN puts Cu's and Ag's filled d levels too high, so such a compound's gap is typically 0.6 to 1.1 eV too narrow, and can close."], "caution": "Some of these results are doubtful; see the notes after them.", "values": {"r²SCAN_gap_without_the_coupling_eV": 0.37, "r²SCAN_gap_with_the_coupling_eV": 0.35, "valence_top_at": "near k = (0.17, 0.12, 0)", "conduction_bottom_at": "Γ", "valence_spin_splitting_meV": 71, "valence_spin_splitting_coefficient_α_eV_Å": 0.62, "conduction_spin_splitting_meV": 0, "conduction_spin_splitting_coefficient_α_eV_Å": 0.17}, "measured": ["Measured: band gap 0.82 eV.", "Measured: optical gap 0.83 eV (β', 295 K, absorption edge)."], "structure": {"cell": {"a": 8.06, "b": 7.844, "c": 11.019}, "sites": [["Ag", "2a", 0, 0.1218, 0], ["Ag", "2a", 0, 0.2104, 0.429], ["Ag", "4b", 0.1922, 0.0343, 0.2228], ["Ag", "4b", 0.2176, 0.6667, 0.0982], ["Ag", "4b", 0.2121, 0.6118, 0.824], ["Sn", "2a", 0, 0.7487, 0.475], ["Se", "2a", 0, 0.0051, 0.6129], ["Se", "2a", 0, 0.3131, 0.2028], ["Se", "2a", 0, 0.5004, 0.6221], ["Se", "2a", 0, 0.7912, 0.9556], ["Se", "4b", 0.2404, 0.2536, 0.8478]], "relaxed_in": "r²SCAN", "starting_structure": "a calculated one from the Open Quantum Materials Database"}, "ground_state": {"method": "r²SCAN", "program": "dft", "energy_above_hull_meV_per_atom": 0, "magnetic_order": "none"}, "notes_on_the_results": {"notes": ["r²SCAN's gap with the coupling, 0.35 eV, is well under HSE06's with spin–orbit coupling, 0.80, which can make the spin splittings many times too large.", "Without the coupling, neither edge is a threefold level that lies clear of the other bands, so no split-off energy is given.", "Spins at the valence edge: the band's two branches lie 71 meV apart. The edge lies 0.164 Å⁻¹ from Γ, where time reversal makes them meet, and 12 meV higher than the band there. Near Γ they part by 2αk, with a linear coefficient α of 0.62 eV Å along [0 1 0] and next to nothing across it. The edge's offset is partly in a direction with less splitting, and parts the levels only as 0.100 Å⁻¹ would at the largest α. The spins keep mostly to one axis, along [1 0 0]. Their component along it makes up 100% of their squared length, with each direction of k weighted by its splitting squared. Rashba's pattern makes up 54% of the spins' squared length, with the same weights.", "Spins at the conduction edge: the band's two branches lie within 1 meV of each other. Near Γ they part by 2αk, with a linear coefficient α of 0.17 eV Å along [0 1 0] and next to nothing across it. The spins keep mostly to one axis, along [1 0 0]. Their component along it makes up 96% of their squared length, with each direction of k weighted by its splitting squared. Rashba's pattern makes up 69% of the spins' squared length, with the same weights."]}, "run_times": {"this_property": ["r²SCAN+SOC single point with band energies (30 atoms, 24 k-points, with a search for the band edges over many further k-points): 15 min on 16 vCPUs (Intel Xeon)."]}}